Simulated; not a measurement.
{"formula": "Hf5MnCo4", "space_group": "P4/mmm", "property": "electric field gradients and quadrupole couplings", "method": {"name": "r²SCAN", "program": "dft", "known_error": "In our tests on 74 crystals, none a known magnet or with a U, 83 quadrupole couplings lay typically 10% from the measured ones, but small ones can be far off, and in four salts with nearly degenerate d orbitals Fe's Mössbauer splittings were mostly 1.6 to 3 times too large."}, "notes": ["The gradients are for atoms at rest. Vzz is the tensor's principal value of largest size. A coupling is the size of eQVzz/h, for the isotope's tabulated quadrupole moment Q (Stone, IAEA, INDC(NDS)-0833, 2021). A site's number counts its element's sites in the structure's order.", "Spin–orbit coupling is left out, which can move the gradients at and beside Hf. In our tests it moved some heavy elements' by next to nothing, and Bi's in Bi₂Se₃ by over half.", "The gradients are those of the magnetic state, whose order, uneven filling of the orbitals or slight distortion can give a site a gradient or an asymmetry that the structure's symmetry forbids. Where it makes a site's atoms differ, the largest is given. An NQR line leaves out the hyperfine field of that order, which would split it.", "The remaining notes are on the crystal's structure and ground state.", "r²SCAN puts the magnetic metals Cr, Fe and Co too low in energy beside many of their compounds, so one that has been made can seem unstable, most of all where that element is among its competing phases.", "r²SCAN can give a metal moments that are too large, or that the real one lacks, and can choose the wrong order."], "caution": "Some of these results are doubtful; see the notes after them.", "structure": {"cell": {"a": 3.16, "c": 15.821}, "sites": [["Hf", "1a", 0, 0, 0], ["Hf", "2g", 0, 0, 0.2009], ["Hf", "2g", 0, 0, 0.403], ["Mn", "1d", 0.5, 0.5, 0.5], ["Co", "2h", 0.5, 0.5, 0.0999], ["Co", "2h", 0.5, 0.5, 0.2989]], "relaxed_in": "r²SCAN", "starting_structure": "a calculated one from the Alexandria database"}, "values": {"sites": {"Hf1": {"Vzz_1e21_V_per_m2": null}, "Hf2": {"Vzz_1e21_V_per_m2": 0.65, "asymmetry": 0.0, "isotope": "177Hf", "quadrupole_coupling_size_MHz": 52.9, "highest_NQR_line_MHz": 11.3}, "Hf3": {"Vzz_1e21_V_per_m2": 1.25, "asymmetry": 0.0, "isotope": "177Hf", "quadrupole_coupling_size_MHz": 102, "highest_NQR_line_MHz": 21.9}, "Mn": {"Vzz_1e21_V_per_m2": 1.73, "asymmetry": 0.0, "isotope": "55Mn", "quadrupole_coupling_size_MHz": 13.8, "highest_NQR_line_MHz": 4.15}, "Co1": {"Vzz_1e21_V_per_m2": 0.18, "asymmetry": 0.0, "Vzz_axis": "along c", "isotope": "59Co", "quadrupole_coupling_size_MHz": 1.85, "highest_NQR_line_MHz": 0.397}, "Co2": {"Vzz_1e21_V_per_m2": -1.37, "asymmetry": 0.0, "Vzz_axis": "along c", "isotope": "59Co", "quadrupole_coupling_size_MHz": 13.9, "highest_NQR_line_MHz": 2.98}}}, "ground_state": {"method": "r²SCAN", "program": "dft", "energy_above_hull_meV_per_atom": 27, "magnetic_order": "ferrimagnetic"}, "notes_on_the_results": {"notes": ["In 10²¹ V/m², Vzz comes out as +0.05 (asymmetry 0.00) at Hf1. That isn't given as a value, since it changes much with the k-points.", "At Co1, a coarser mesh of k-points changes the gradient by 6%.", "By Löwdin's projections, Co1's d orbitals hold 7.77 electrons, and dxy + dx²−y² − (dxz + dyz)/2 − dz² is 0.00, with z along the axis of Vzz; Co2's d orbitals hold 7.80 electrons, and dxy + dx²−y² − (dxz + dyz)/2 − dz² is 0.00, with z along the axis of Vzz. These counts move charge from anions to cations, so they compare only between sites with like neighbours, and to about 0.03 electron. A positive imbalance makes Vzz more positive, but uneven p orbitals, which aren't counted, often outweigh it.", "At Hf2, Hf3 and Mn, a coarser mesh of k-points may change the gradient by up to a quarter, or by 0.04 × 10²¹ V/m² where it is small."]}, "run_times": {"this_property": ["r²SCAN single point with electric field gradients, 2 runs (10 atoms, spin-polarised): 58 s (1,176 k-points) and 2.0 min (2,592 k-points) on 16 vCPUs (AMD EPYC).", "r²SCAN single point (10 atoms, 576 k-points, spin-polarised): 65 s on 16 vCPUs (Intel Xeon).", "Together these used 66 vCPU-minutes."]}}